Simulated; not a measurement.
{"material": "PdSn on 3C-SiC(110)", "family": "contacts to silicon carbide", "design": {"semiconductor": "3C-SiC", "face": "(110)", "contact": "PdSn"}, "name": "PdSn on 3C-SiC(110)", "semiconductor": "3C-SiC", "semiconductor_face": "(110)", "contact": "PdSn", "contact_structure": "relaxed from COD 9008938", "contact_space_group": "Pnma", "spin": "none, so any magnetic order is left out", "terminating_element": null, "segregated_element": null, "method": "Periodic cells of alternating semiconductor and contact, each with two interfaces and its own orientation of the contact, which takes the strain. The learned potential PET-MAD chose each cell's endings and arrangement. Our DFT code then relaxed all but the semiconductor's middle in r²SCAN (PAW, 480 eV). A barrier joins r²SCAN's Fermi level to the bulk's HSE06 band edges through the electrostatic potential in that middle, with spin–orbit coupling in the valence edge. It and the interface energy are means of the cell's two interfaces. The interface energy is against the bulk semiconductor and the strained contact, whose strain energy is the learned potential's, at the chemical potentials given, which are in the middle of any range that is left free, and against the pure element for any added atoms. That with no reservoir has each cell at the potentials that favour it least, of those that the two crystals allow. A relaxation has settled once its forces are under 0.12 eV/Å and the next step promises under 0.03 eV, or once they are under 0.35 eV/Å and two steps have gained under 0.03 eV.", "check_against_measurements": {"summary": "This method failed its comparison with measurements on such contacts. Against 8 published barriers of cleanly laid or reacted contacts on bare 6H-SiC, it was 0.39 eV off (root mean square), and 0.18 eV too high on average. Seven more, on oxygen-covered 3C-SiC, were 0.71 eV too low. Over all 15, the difference between two contacts was 0.51 eV off, which is worse than the 0.41 eV of predicting none, and had the right sign in only 12 of 23 pairs that differ by 0.2 eV or more. Most compounds, and interface energies, are unchecked. The calculated gaps are 0.11 to 0.14 eV under the measured ones in Hara's thesis (Kyoto University). So these values are this method's, and aren't known to be a real contact's.", "properties": {}}, "notes": ["with one cell, the barrier is that of the arrangement found, and another search could give a different one", "every interface is clean and at 0 K; the search lets the outer 3 to 4 Å of each crystal mix, which for a reactive metal can take up most or all of the contact, as that may be only 11 Å thick", "the search is short and can miss the lowest arrangement, and the barriers have no image lowering or band bending", "the k-mesh is shifted to leave out the zone's centre, so states at a band's very edge aren't sampled; a negative barrier means that the Fermi level lies in the band, and its size is rough", "VASP supplied the band edges' small steps from the k-mesh to the true extrema, and the spin–orbit shift"], "electron_barrier_eV": 0.51, "hole_barrier_eV": 1.71, "hse06_band_gap_eV": 2.22, "interface_energy_J_per_m2": 2.28, "interface_energy_with_no_reservoir_J_per_m2": 2.38, "values_are": "means over the cells", "cells_without_a_result": 0, "barrier_standard_error_eV": 0.27, "barrier_standard_error_is": "from the 0.27 eV by which such a contact's cells usually scatter", "chemical_potentials_against_the_elements_eV": {"Si": -0.36, "C": -0.36, "Pd": -0.57, "Sn": -0.57}, "cells": [{"contact_face": "(111)", "contact_strains_percent": [4.3, -2.7], "area_angstrom2": 53.6, "formula": "C50Pd20Si52Sn20", "electron_barrier_eV": 0.51, "hole_barrier_eV": 1.71, "interface_energy_J_per_m2": 2.28, "rough_electron_barriers_at_the_semiconductors_upper_and_lower_faces_from_the_field_in_its_middle_eV": [0.62, 0.4], "k_mesh": [4, 4, 1], "largest_force_eV_per_angstrom": 0.078, "relaxation_settled": true, "thickest_mixed_layer_angstrom": 0.0, "contact_atoms": 40, "contact_atoms_over_3.6_angstrom_from_the_semiconductors": 25, "structure_from_the_learned_potential": {"lattice_angstrom": [[6.157, 4.354, 0.0], [-6.157, 4.354, 0.0], [-3.821, -0.679, 34.758]], "species": ["Pd", "Pd", "Sn", "Pd", "Sn", "Sn", "Sn", "Pd", "Pd", "Pd", "Si", "Si", "Si", "C", "C", "Si", "C", "Si", "Si", "Si", "C", "Si", "C", "C", "C", "C", "C", "Si", "Si", "Si", "C", "Si", "Si", "C", "Si", "C", "Si", "C", "Si", "C", "Si", "C", "Si", "C", "Si", "C", "Si", "C", "Si", "C", "Si", "C", "Si", "C", "Si", "C", "Si", "C", "Si", "C", "Si", "C", "Si", "C", "Si", "C", "Si", "C", "Si", "C", "Si", "C", "Si", "C", "Si", "C", "Si", "C", "Si", "C", "Si", "C", "Si", "C", "Si", "C", "Si", "C", "Si", "C", "Si", "C", "Si", "C", "Si", "C", "C", "Si", "Si", "Si", "Si", "C", "C", "C", "C", "Si", "C", "C", "C", "Si", "Si", "Si", "Sn", "Sn", "Sn", "Sn", "Pd", "Pd", "Pd", "Pd", "Pd", "Sn", "Sn", "Sn", "Pd", "Sn", "Pd", "Pd", "Sn", "Pd", "Sn", "Sn", "Pd", "Sn", "Pd", "Pd", "Sn", "Pd", "Sn", "Sn", "Pd", "Sn"], "cartesian_positions_angstrom": [[4.647, 4.559, -13.998], [2.038, 6.175, -13.676], [-0.132, 4.567, -12.963], [-2.992, 4.378, -12.533], [3.344, 2.841, -12.391], [0.477, 7.939, -12.387], [-1.969, 1.947, -11.967], [0.793, 2.236, -11.781], [1.504, 5.744, -10.808], [-1.303, 5.658, -10.69], [0.182, 3.956, -10.14], [-3.158, 4.465, -10.046], [3.141, 4.237, -9.997], [4.591, 5.372, -9.95], [1.466, 1.119, -9.943], [-0.005, 0.035, -9.928], [-3.064, 3.298, -8.525], [1.546, 6.556, -8.517], [-1.555, 2.167, -8.484], [-1.539, 6.527, -8.479], [-0.005, 7.618, -8.436], [1.539, 2.145, -8.421], [0.008, 3.223, -8.447], [3.058, 3.236, -8.426], [1.543, 5.449, -6.97], [-1.538, 5.433, -6.942], [-1.545, 1.095, -6.93], [-3.078, 4.352, -6.935], [0.002, 4.36, -6.948], [3.079, 4.358, -6.921], [-4.615, 5.424, -6.895], [-0.003, -0.001, -6.901], [1.54, 6.53, -5.398], [0.003, 3.273, -5.4], [-1.542, 6.527, -5.389], [-3.077, 3.262, -5.4], [-1.537, 2.179, -5.387], [3.078, 3.266, -5.388], [1.54, 2.179, -5.376], [-0.003, 7.611, -5.382], [-3.079, 4.354, -3.848], [1.539, 5.442, -3.848], [0.0, 0.0, -3.848], [-1.539, 5.442, -3.848], [0.0, 4.354, -3.848], [-1.539, 1.088, -3.848], [3.079, 4.354, -3.848], [1.539, 1.088, -3.848], [-1.539, 6.531, -2.309], [-3.079, 3.265, -2.309], [1.539, 2.177, -2.309], [0.0, 7.619, -2.309], [1.539, 6.531, -2.309], [0.0, 3.265, -2.309], [-1.539, 2.177, -2.309], [3.079, 3.265, -2.309], [-6.157, 4.354, -0.77], [-1.539, 5.442, -0.77], [3.079, 4.354, -0.77], [1.539, 1.088, -0.77], [-3.079, 4.354, -0.77], [1.539, 5.442, -0.77], [0.0, 4.354, -0.77], [-1.539, 1.088, -0.77], [1.539, 2.177, 0.77], [0.0, 7.619, 0.77], [-1.539, 2.177, 0.77], [3.079, 3.265, 0.77], [-1.539, 6.531, 0.77], [-3.079, 3.265, 0.77], [1.539, 6.531, 0.77], [0.0, 3.265, 0.77], [3.079, 4.354, 2.309], [1.539, 1.088, 2.309], [0.0, 4.354, 2.309], [-1.539, 1.088, 2.309], [-6.157, 4.354, 2.309], [-1.539, 5.442, 2.309], [-3.079, 4.354, 2.309], [1.539, 5.442, 2.309], [-1.539, 2.177, 3.848], [3.079, 3.265, 3.848], [1.539, 6.531, 3.848], [0.0, 3.265, 3.848], [1.539, 2.177, 3.848], [0.0, 7.619, 3.848], [-1.539, 6.531, 3.848], [-3.079, 3.265, 3.848], [-0.005, 4.353, 5.401], [-1.538, 1.095, 5.396], [-3.076, 4.35, 5.4], [1.542, 5.432, 5.374], [3.083, 4.355, 5.393], [-4.616, 5.445, 5.384], [-0.002, 0.008, 5.371], [-1.545, 5.44, 5.393], [-0.004, 7.593, 6.877], [1.537, 6.521, 6.898], [1.539, 2.195, 6.916], [-1.55, 6.531, 6.94], [-1.525, 2.167, 6.961], [-0.001, 3.263, 6.97], [3.073, 3.271, 6.957], [-3.073, 3.239, 6.968], [-4.62, 5.406, 8.361], [-6.123, 4.329, 8.371], [1.522, 5.449, 8.41], [-1.543, 5.43, 8.436], [4.654, 5.373, 8.443], [-3.072, 4.394, 8.469], [-0.008, 4.386, 8.507], [3.066, 4.401, 8.478], [1.117, 6.864, 10.095], [1.549, 1.912, 10.346], [-1.627, 1.807, 10.534], [-1.593, 6.138, 10.628], [3.013, 3.956, 10.849], [-0.057, 3.902, 10.979], [-3.136, 3.939, 11.116], [0.293, 1.077, 12.438], [1.592, 3.968, 13.384], [4.327, 3.91, 13.196], [1.747, 6.657, 13.235], [-1.042, 3.069, 13.653], [-0.926, 5.706, 13.586], [-3.669, 5.682, 13.948], [0.295, 8.337, 14.874], [3.751, 5.628, 15.19], [1.61, 3.869, 16.038], [-1.204, 3.904, 16.281], [-1.089, 6.545, 16.324], [-3.919, 2.966, 16.573], [-3.749, 5.623, 16.673], [-0.365, 1.319, 16.959], [3.647, 4.026, 17.81], [0.933, 5.496, 18.163], [-1.223, 3.858, 18.971], [-3.998, 3.863, 19.134], [2.266, 2.163, 19.263], [-0.534, 7.338, 19.496], [-0.475, 1.289, 19.69], [2.922, 5.629, 20.034]]}, "structure_relaxed_in_r2scan": {"lattice_angstrom": [[6.157, 4.354, 0.0], [-6.157, 4.354, 0.0], [-3.986, -0.753, 34.799]], "species": ["Pd", "Pd", "Sn", "Pd", "Sn", "Sn", "Sn", "Pd", "Pd", "Pd", "Si", "Si", "Si", "C", "C", "Si", "C", "Si", "Si", "Si", "C", "Si", "C", "C", "C", "C", "C", "Si", "Si", "Si", "C", "Si", "Si", "C", "Si", "C", "Si", "C", "Si", "C", "Si", "C", "Si", "C", "Si", "C", "Si", "C", "Si", "C", "Si", "C", "Si", "C", "Si", "C", "Si", "C", "Si", "C", "Si", "C", "Si", "C", "Si", "C", "Si", "C", "Si", "C", "Si", "C", "Si", "C", "Si", "C", "Si", "C", "Si", "C", "Si", "C", "Si", "C", "Si", "C", "Si", "C", "Si", "C", "Si", "C", "Si", "C", "Si", "C", "C", "Si", "Si", "Si", "Si", "C", "C", "C", "C", "Si", "C", "C", "C", "Si", "Si", "Si", "Sn", "Sn", "Sn", "Sn", "Pd", "Pd", "Pd", "Pd", "Pd", "Sn", "Sn", "Sn", "Pd", "Sn", "Pd", "Pd", "Sn", "Pd", "Sn", "Sn", "Pd", "Sn", "Pd", "Pd", "Sn", "Pd", "Sn", "Sn", "Pd", "Sn"], "cartesian_positions_angstrom": [[4.712, 4.573, -14.004], [2.005, 6.284, -13.758], [-0.139, 4.553, -12.974], [-3.02, 4.298, -12.506], [3.374, 2.839, -12.42], [0.421, 7.906, -12.315], [-1.947, 1.919, -11.977], [0.835, 2.305, -11.726], [1.527, 5.696, -10.81], [-1.328, 5.662, -10.713], [0.146, 3.972, -10.114], [-3.17, 4.452, -10.048], [3.151, 4.219, -10.01], [4.584, 5.373, -9.946], [1.467, 1.117, -9.926], [-0.001, 0.044, -9.912], [-3.07, 3.295, -8.518], [1.541, 6.552, -8.526], [-1.563, 2.167, -8.481], [-1.545, 6.513, -8.487], [-0.011, 7.609, -8.43], [1.534, 2.146, -8.414], [0.007, 3.224, -8.435], [3.056, 3.231, -8.428], [1.54, 5.447, -6.969], [-1.543, 5.432, -6.935], [-1.546, 1.093, -6.925], [-3.08, 4.35, -6.932], [-0.003, 4.361, -6.94], [3.075, 4.357, -6.928], [-4.618, 5.424, -6.886], [-0.005, -0.001, -6.904], [1.536, 6.529, -5.402], [0.002, 3.271, -5.393], [-1.543, 6.528, -5.393], [-3.08, 3.259, -5.395], [-1.539, 2.179, -5.388], [3.077, 3.268, -5.388], [1.54, 2.179, -5.377], [-0.006, 7.612, -5.38], [-3.079, 4.354, -3.848], [1.539, 5.442, -3.848], [0.0, 0.0, -3.848], [-1.539, 5.442, -3.848], [0.0, 4.354, -3.848], [-1.539, 1.088, -3.848], [3.079, 4.354, -3.848], [1.539, 1.088, -3.848], [-1.539, 6.531, -2.309], [-3.079, 3.265, -2.309], [1.539, 2.177, -2.309], [0.0, 7.619, -2.309], [1.539, 6.531, -2.309], [0.0, 3.265, -2.309], [-1.539, 2.177, -2.309], [3.079, 3.265, -2.309], [-6.157, 4.354, -0.77], [-1.539, 5.442, -0.77], [3.079, 4.354, -0.77], [1.539, 1.088, -0.77], [-3.079, 4.354, -0.77], [1.539, 5.442, -0.77], [0.0, 4.354, -0.77], [-1.539, 1.088, -0.77], [1.539, 2.177, 0.77], [0.0, 7.619, 0.77], [-1.539, 2.177, 0.77], [3.079, 3.265, 0.77], [-1.539, 6.531, 0.77], [-3.079, 3.265, 0.77], [1.539, 6.531, 0.77], [0.0, 3.265, 0.77], [3.079, 4.354, 2.309], [1.539, 1.088, 2.309], [0.0, 4.354, 2.309], [-1.539, 1.088, 2.309], [-6.157, 4.354, 2.309], [-1.539, 5.442, 2.309], [-3.079, 4.354, 2.309], [1.539, 5.442, 2.309], [-1.539, 2.177, 3.848], [3.079, 3.265, 3.848], [1.539, 6.531, 3.848], [0.0, 3.265, 3.848], [1.539, 2.177, 3.848], [0.0, 7.619, 3.848], [-1.539, 6.531, 3.848], [-3.079, 3.265, 3.848], [0.0, 4.358, 5.402], [-1.534, 1.097, 5.39], [-3.072, 4.357, 5.401], [1.547, 5.434, 5.366], [3.088, 4.359, 5.396], [-4.612, 5.449, 5.386], [0.003, 0.01, 5.371], [-1.54, 5.443, 5.385], [0.007, 7.599, 6.868], [1.547, 6.528, 6.884], [1.548, 2.2, 6.924], [-1.542, 6.538, 6.926], [-1.513, 2.176, 6.944], [0.009, 3.268, 6.97], [3.083, 3.279, 6.957], [-3.065, 3.243, 6.957], [-4.605, 5.427, 8.382], [-6.101, 4.33, 8.387], [1.538, 5.458, 8.393], [-1.539, 5.432, 8.416], [4.674, 5.391, 8.434], [-3.067, 4.393, 8.474], [0.007, 4.406, 8.503], [3.08, 4.414, 8.49], [1.133, 6.843, 10.082], [1.576, 1.943, 10.375], [-1.576, 1.877, 10.486], [-1.6, 6.12, 10.578], [3.086, 3.983, 10.86], [0.024, 4.007, 10.979], [-3.13, 3.911, 11.156], [0.238, 1.077, 12.442], [1.583, 3.94, 13.399], [4.312, 3.881, 13.235], [1.778, 6.596, 13.224], [-1.072, 3.118, 13.641], [-0.912, 5.735, 13.652], [-3.693, 5.639, 13.981], [0.316, 8.274, 14.874], [3.753, 5.638, 15.17], [1.579, 3.837, 16.045], [-1.232, 3.845, 16.336], [-1.103, 6.492, 16.359], [-3.918, 2.928, 16.615], [-3.774, 5.591, 16.695], [-0.374, 1.268, 16.943], [3.641, 4.011, 17.767], [0.898, 5.47, 18.163], [-1.296, 3.852, 19.011], [-4.083, 3.833, 19.166], [2.217, 2.154, 19.267], [-0.583, 7.31, 19.524], [-0.54, 1.274, 19.67], [2.865, 5.591, 20.056]]}}], "notes_on_the_results": {"notes": ["the search could add or remove atoms at the chemical potentials given, as if from a reservoir, and the interface energy includes what that gained; had the two crystals been their only source, with pure elements left over, the same cells would give 2.38 J/m², or less if those elements reacted in turn"]}, "run_times": ["structure search with the learned potential PET-MAD (142 atoms): 469 s on 16 vCPUs (Intel Xeon).", "r²SCAN relaxation in our DFT code (142 atoms): 97 s on 16 vCPUs (AMD EPYC).", "r²SCAN single point in our DFT code (142 atoms): 315 s on 16 vCPUs (AMD EPYC)."]}